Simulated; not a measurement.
{"material": "amorphous B₀.₈Al₀.₂O₁.₅ on monolayer WS₂", "family": "amorphous insulators on monolayer channels", "design": {"channel": "WS2", "host": "B", "guest": "Al", "share": 0.2, "nitrogen": 0}, "what": "one periodic stack of amorphous B₀.₈Al₀.₂O₁.₅ and monolayer WS₂, with two interfaces", "formula": "Al11W12B45H8O88S24", "method": "A stack is periodic, with one perfect trigonal prismatic sheet of 12 formula units between the two faces of a film of the insulator. The film was melted and quenched alone by the learned potential PET-MAD, with every mass set to 25 u, and four hydrogens on each face, which extra anions balance (two H₂O in an oxide). Restraints kept it within 21 Å, the anions apart, and each hydrogen on an anion near its face. That potential, with D3's dispersion, laid the sheet on the film and set the stack's height. Then r²SCAN+rVV10 relaxed its atoms for up to about eight steps at Γ, and r²SCAN at one other k-point lined up the sheet and the film's middle by the potentials at their atoms. The insulator's edges are medians over 6 cells of the glass alone, which PET-MAD quenched and r²SCAN relaxed. They are from PBE0 with 1/ε∞ of exact exchange, in one snapshot of PET-MAD's zero-point and 300 K vibrations. The sheet is cut from the 2H crystal, as r²SCAN+rVV10 relaxes that. Its edges are the free sheet's in HSE06, each moved as spin–orbit coupling moves r²SCAN's. The code is our DFT code, but for the crystal, the spin–orbit shifts and the glass's ε∞, which are VASP's.", "check_against_measurements": {"summary": "This method failed its check, against 20 barriers for holes by photoemission on MoS₂ and WS₂ of one or more layers. A change of insulator was 1.31 eV off (root mean square), where 0.5 was allowed and predicting no change gives 1.28. The values were 1.0 eV off, and the worst, one each of TiO₂ and ZnO, 2.5 eV. Three changes of channel on silica were 0.95 eV off, against 0.57. Six conduction edges by internal photoemission were from 0.4 eV too low to 1.4 eV too high. These figures are from before hydrogen was tethered to the anions in the melt. The channel's gap, which the barrier for electrons subtracts, is unchecked, as are the density, the permittivity and the bonds.", "properties": {}}, "caveats": ["The barriers rest on the dipoles of the film's faces, which the potential and the assumed amount of hydrogen set, and the standard errors leave that out. The potential feels no long-range field, and nothing keeps a film unpolarised. So a stack's barriers are for the film's middle, between faces whose own can differ by 2 eV. An insulator that is grown on a sheet may meet it quite differently, and its screening of the sheet's gap isn't included.", "A stack has a gap if r²SCAN gives it over 0.3 eV at its one k-point. The others are averaged in, and the mean is unsound if they are the majority.", "By our own rule, a cell is partly crystallised if its cations' strongest Bragg peak is over half a perfect crystal's. Glassy ones have 0.15 to 0.4 of it, and some lie between.", "The hybrid's gaps of these glasses can miss those of real films by about 2 eV either way. Silica's is 9.9 eV against a measured 8.9 (Afanas'ev and Stesmans, 2000).", "The quick quench leaves defects in some films, such as molecules of water, or silicon with under four anions."], "this_stack": {"electron_barrier_ev": 3.53, "hole_barrier_ev": 3.697, "r2scan_gap_at_one_k_point_ev": 2.448}, "mean_of_all_stacks": {"electron_barrier_ev": 3.099, "hole_barrier_ev": 4.127, "percent_with_a_gap": 100.0}, "partly_crystallised": false, "strongest_bragg_peak_of_the_cations": 0.145, "closest_pair_across_without_hydrogen": {"atoms": "S–B", "angstrom": 3.03}, "hydrogens_on_no_anion": 0, "quench_ps": 15.0, "structure_from_learned_potential": {"lattice_angstrom": [[10.97, 0.0, 0.0], [-5.485, 9.5, 0.0], [0.0, 0.0, 27.902]], "sites_fractional": [["W", 0.169, 0.6655, 0.0561], ["S", 0.8355, 0.3323, 0.0003], ["S", 0.8369, 0.3333, 0.1125], ["W", 0.3359, 0.999, 0.0566], ["S", 0.0026, 0.6654, 0.9999], ["S", 0.0035, 0.6669, 0.112], ["W", 0.1697, 0.1655, 0.0562], ["S", 0.8356, 0.8326, 0.0], ["S", 0.836, 0.8326, 0.1121], ["W", 0.3359, 0.4987, 0.0554], ["S", 0.0031, 0.1658, 0.0004], ["S", 0.0031, 0.166, 0.1122], ["W", 0.5025, 0.8322, 0.0558], ["S", 0.1691, 0.4996, 0.9997], ["S", 0.1705, 0.4994, 0.1116], ["W", 0.5024, 0.3318, 0.0565], ["S", 0.1701, 0.9994, 0.9999], ["S", 0.1687, 0.9985, 0.112], ["W", 0.6695, 0.6658, 0.0561], ["S", 0.3365, 0.3314, 0.9997], ["S", 0.3356, 0.3327, 0.1119], ["W", 0.836, 0.9991, 0.0563], ["S", 0.5034, 0.6663, 0.9997], ["S", 0.5022, 0.6657, 0.1116], ["W", 0.6693, 0.1662, 0.0567], ["S", 0.3354, 0.833, 0.0006], ["S", 0.3368, 0.832, 0.1118], ["W", 0.8367, 0.4994, 0.0565], ["S", 0.5025, 0.1655, 0.0007], ["S", 0.5018, 0.1656, 0.1128], ["W", 0.0025, 0.8322, 0.0558], ["S", 0.669, 0.4982, 0.0009], ["S", 0.6693, 0.4995, 0.1124], ["W", 0.003, 0.333, 0.0561], ["S", 0.6691, 0.9997, 0.0004], ["S", 0.6687, 0.9984, 0.1122], ["O", 0.487, 0.1059, 0.4848], ["O", 0.1146, 0.1789, 0.8724], ["O", 0.8087, 0.5186, 0.3154], ["B", 0.161, 0.0833, 0.8646], ["B", 0.7766, 0.6228, 0.3184], ["O", 0.6379, 0.2907, 0.7243], ["B", 0.3655, 0.8942, 0.8922], ["O", 0.5227, 0.6453, 0.3962], ["O", 0.1441, 0.2702, 0.5722], ["O", 0.2707, 0.4607, 0.7885], ["B", 0.1052, 0.6962, 0.2207], ["O", 0.3751, 0.745, 0.4039], ["O", 0.9291, 0.3268, 0.2523], ["B", 0.3804, 0.2188, 0.3217], ["O", 0.1927, 0.4486, 0.7085], ["Al", 0.0259, 0.9888, 0.5024], ["O", 0.5385, 0.5651, 0.5531], ["Al", 0.7335, 0.9528, 0.5043], ["O", 0.5382, 0.6674, 0.6981], ["O", 0.6889, 0.1739, 0.2425], ["O", 0.7764, 0.2914, 0.3177], ["B", 0.1885, 0.8741, 0.4113], ["B", 0.3411, 0.8721, 0.2353], ["B", 0.3998, 0.3023, 0.4014], ["B", 0.574, 0.0492, 0.2533], ["O", 0.7654, 0.3983, 0.3901], ["B", 0.7965, 0.8101, 0.4452], ["O", 0.134, 0.8673, 0.3667], ["B", 0.6466, 0.6543, 0.3815], ["O", 0.453, 0.0832, 0.6642], ["B", 0.3438, 0.733, 0.4522], ["B", 0.3402, 0.054, 0.6934], ["O", 0.3224, 0.9804, 0.4224], ["B", 0.2737, 0.5256, 0.7459], ["O", 0.7146, 0.6867, 0.6494], ["B", 0.1167, 0.1003, 0.2258], ["O", 0.3248, 0.4205, 0.8656], ["O", 0.256, 0.1004, 0.3357], ["B", 0.9911, 0.7823, 0.2759], ["B", 0.0803, 0.7583, 0.4911], ["O", 0.1098, 0.9102, 0.2856], ["O", 0.7484, 0.1316, 0.6627], ["O", 0.8377, 0.0883, 0.897], ["O", 0.5158, 0.8704, 0.6977], ["B", 0.8206, 0.9551, 0.7353], ["O", 0.8698, 0.7526, 0.2987], ["O", 0.1997, 0.8678, 0.8039], ["O", 0.9913, 0.6943, 0.2418], ["O", 0.4789, 0.7513, 0.33], ["O", 0.9039, 0.8334, 0.4756], ["O", 0.3066, 0.9588, 0.7298], ["O", 0.433, 0.0376, 0.8893], ["B", 0.401, 0.9776, 0.4594], ["B", 0.4874, 0.24, 0.4758], ["O", 0.2179, 0.8218, 0.885], ["B", 0.2192, 0.9537, 0.766], ["O", 0.9177, 0.0643, 0.5199], ["O", 0.5554, 0.2306, 0.8063], ["O", 0.1339, 0.8904, 0.5164], ["B", 0.6605, 0.013, 0.7834], ["O", 0.3989, 0.8623, 0.4767], ["O", 0.5769, 0.9709, 0.2913], ["O", 0.8708, 0.0167, 0.6917], ["B", 0.2548, 0.2832, 0.8654], ["O", 0.2934, 0.3212, 0.4179], ["O", 0.8083, 0.4521, 0.5806], ["O", 0.5684, 0.1327, 0.5679], ["O", 0.6393, 0.8138, 0.5423], ["O", 0.3422, 0.7956, 0.2744], ["O", 0.099, 0.9458, 0.864], ["Al", 0.5388, 0.8048, 0.8596], ["O", 0.5834, 0.9411, 0.8198], ["O", 0.1598, 0.1174, 0.4665], ["O", 0.5782, 0.347, 0.8963], ["O", 0.7319, 0.8874, 0.4474], ["O", 0.4918, 0.3128, 0.5134], ["B", 0.4651, 0.7391, 0.7119], ["O", 0.1235, 0.3112, 0.472], ["O", 0.7281, 0.611, 0.8934], ["O", 0.2979, 0.9813, 0.5849], ["O", 0.7844, 0.0276, 0.7681], ["O", 0.9829, 0.0524, 0.2354], ["Al", 0.8847, 0.4671, 0.5259], ["O", 0.448, 0.2316, 0.2799], ["B", 0.5688, 0.696, 0.567], ["O", 0.4661, 0.6444, 0.8316], ["O", 0.706, 0.5298, 0.735], ["B", 0.8677, 0.1357, 0.676], ["O", 0.3518, 0.6684, 0.7409], ["O", 0.7726, 0.453, 0.6646], ["B", 0.5889, 0.1043, 0.5241], ["B", 0.1075, 0.3073, 0.7024], ["B", 0.1702, 0.8737, 0.851], ["O", 0.2707, 0.1278, 0.6884], ["B", 0.6033, 0.2129, 0.7649], ["B", 0.2028, 0.1913, 0.5772], ["O", 0.459, 0.9963, 0.2232], ["O", 0.9939, 0.3889, 0.5236], ["O", 0.6831, 0.0787, 0.5055], ["Al", 0.1, 0.4639, 0.4689], ["B", 0.725, 0.4184, 0.6183], ["B", 0.1933, 0.2469, 0.4517], ["O", 0.34, 0.2434, 0.5908], ["B", 0.4585, 0.7121, 0.3772], ["O", 0.6557, 0.6064, 0.3375], ["O", 0.1093, 0.7703, 0.4429], ["O", 0.4382, 0.3245, 0.3542], ["O", 0.5205, 0.7026, 0.6137], ["O", 0.5771, 0.3479, 0.6119], ["O", 0.1259, 0.0465, 0.5642], ["O", 0.9922, 0.2624, 0.6748], ["B", 0.8442, 0.4166, 0.4312], ["O", 0.7605, 0.7064, 0.4108], ["B", 0.1937, 0.9648, 0.5583], ["B", 0.1872, 0.1286, 0.7256], ["O", 0.9807, 0.4481, 0.4261], ["O", 0.1038, 0.5759, 0.2106], ["Al", 0.4824, 0.1936, 0.8624], ["O", 0.1631, 0.0408, 0.7647], ["Al", 0.7186, 0.6804, 0.7122], ["O", 0.4751, 0.2629, 0.4296], ["Al", 0.5865, 0.0467, 0.6888], ["Al", 0.4456, 0.1496, 0.6025], ["O", 0.2621, 0.6125, 0.4745], ["B", 0.5927, 0.6881, 0.6491], ["O", 0.0165, 0.64, 0.5148], ["O", 0.2389, 0.1571, 0.2122], ["B", 0.7959, 0.2658, 0.272], ["Al", 0.4967, 0.3987, 0.5653], ["O", 0.1369, 0.2161, 0.7272], ["O", 0.3094, 0.1881, 0.858], ["O", 0.2224, 0.8235, 0.2089], ["O", 0.4289, 0.8191, 0.9004], ["B", 0.6532, 0.4817, 0.895], ["B", 0.1698, 0.961, 0.3299], ["B", 0.3577, 0.5174, 0.8274], ["B", 0.7059, 0.4288, 0.7077], ["Al", 0.022, 0.2469, 0.528], ["O", 0.7802, 0.4024, 0.4745], ["B", 0.4644, 0.8386, 0.3001], ["O", 0.8052, 0.8291, 0.7464], ["O", 0.6915, 0.8221, 0.8894], ["O", 0.6118, 0.0905, 0.7544], ["B", 0.7837, 0.4034, 0.3425], ["H", 0.9445, 0.9941, 0.2637], ["H", 0.3873, 0.1827, 0.2529], ["H", 0.0303, 0.4941, 0.2275], ["H", 0.925, 0.2794, 0.2228], ["H", 0.8277, 0.1216, 0.9279], ["H", 0.9376, 0.1371, 0.89], ["H", 0.7675, 0.9214, 0.8954], ["H", 0.7171, 0.7457, 0.8911]]}, "structure_after_r2scan": {"lattice_angstrom": [[10.97, 0.0, 0.0], [-5.485, 9.5, 0.0], [0.0, 0.0, 27.902]], "sites_fractional": [["W", 0.2181, 0.6945, 0.0612], ["S", 0.8842, 0.3614, 0.005], ["S", 0.8855, 0.3617, 0.1175], ["W", 0.385, 0.0285, 0.0618], ["S", 0.0513, 0.6948, 0.005], ["S", 0.0517, 0.695, 0.1173], ["W", 0.2183, 0.1946, 0.0614], ["S", 0.885, 0.8614, 0.0048], ["S", 0.8852, 0.862, 0.1175], ["W", 0.3849, 0.528, 0.0608], ["S", 0.0522, 0.195, 0.0049], ["S", 0.051, 0.1953, 0.1172], ["W", 0.5514, 0.8611, 0.061], ["S", 0.2185, 0.5286, 0.0045], ["S", 0.2187, 0.5278, 0.1171], ["W", 0.5513, 0.3613, 0.0617], ["S", 0.2191, 0.0286, 0.005], ["S", 0.2182, 0.0284, 0.1179], ["W", 0.7183, 0.695, 0.0612], ["S", 0.3851, 0.3608, 0.0049], ["S", 0.3842, 0.3615, 0.1176], ["W", 0.8848, 0.0282, 0.0611], ["S", 0.5519, 0.6947, 0.0047], ["S", 0.5512, 0.6944, 0.1173], ["W", 0.7179, 0.195, 0.0615], ["S", 0.3845, 0.8622, 0.0056], ["S", 0.3854, 0.8607, 0.1174], ["W", 0.8849, 0.5283, 0.0614], ["S", 0.5513, 0.195, 0.0056], ["S", 0.5516, 0.1951, 0.1181], ["W", 0.0519, 0.8619, 0.0612], ["S", 0.7178, 0.5276, 0.0056], ["S", 0.7183, 0.5286, 0.1178], ["W", 0.0519, 0.362, 0.0609], ["S", 0.7178, 0.0287, 0.0051], ["S", 0.718, 0.0277, 0.1175], ["O", 0.453, 0.0799, 0.4828], ["O", 0.1691, 0.2221, 0.8752], ["O", 0.7724, 0.5006, 0.3064], ["B", 0.2022, 0.1154, 0.874], ["B", 0.7448, 0.6073, 0.3057], ["O", 0.5996, 0.2753, 0.7243], ["B", 0.3982, 0.9082, 0.8983], ["O", 0.4947, 0.6299, 0.3849], ["O", 0.096, 0.2374, 0.5712], ["O", 0.3102, 0.46, 0.7816], ["B", 0.1307, 0.6976, 0.2279], ["O", 0.3412, 0.7163, 0.4045], ["O", 0.9437, 0.3252, 0.2469], ["B", 0.3276, 0.1964, 0.3207], ["O", 0.1882, 0.429, 0.7081], ["Al", 0.9898, 0.962, 0.4977], ["O", 0.4808, 0.5318, 0.5548], ["Al", 0.6958, 0.9254, 0.4982], ["O", 0.5599, 0.6896, 0.6943], ["O", 0.6974, 0.2135, 0.2416], ["O", 0.8158, 0.3167, 0.3162], ["B", 0.1503, 0.8441, 0.4113], ["B", 0.3553, 0.899, 0.243], ["B", 0.3702, 0.2809, 0.3998], ["B", 0.5862, 0.0883, 0.255], ["O", 0.7479, 0.4029, 0.3842], ["B", 0.7679, 0.804, 0.4328], ["O", 0.0938, 0.8387, 0.3674], ["B", 0.621, 0.6506, 0.3675], ["O", 0.4277, 0.07, 0.6626], ["B", 0.3074, 0.7051, 0.4522], ["B", 0.3351, 0.0595, 0.6977], ["O", 0.2842, 0.9507, 0.4224], ["B", 0.2857, 0.5143, 0.7405], ["O", 0.7106, 0.6756, 0.6412], ["B", 0.0118, 0.0535, 0.235], ["O", 0.3939, 0.4459, 0.8572], ["O", 0.2164, 0.0765, 0.3413], ["B", 0.9785, 0.7627, 0.2717], ["B", 0.0409, 0.7271, 0.4906], ["O", 0.0855, 0.8915, 0.2865], ["O", 0.7316, 0.1366, 0.6552], ["O", 0.8773, 0.1031, 0.898], ["O", 0.5055, 0.8736, 0.696], ["B", 0.8218, 0.9462, 0.7252], ["O", 0.8435, 0.7318, 0.2834], ["O", 0.2451, 0.9129, 0.8165], ["O", 0.0016, 0.6757, 0.2438], ["O", 0.5138, 0.8255, 0.3442], ["O", 0.8731, 0.8211, 0.4634], ["O", 0.3307, 0.99, 0.7392], ["O", 0.4788, 0.0516, 0.8975], ["B", 0.3652, 0.9498, 0.4586], ["B", 0.4553, 0.2149, 0.4727], ["O", 0.2499, 0.8537, 0.8971], ["B", 0.2489, 0.9871, 0.7771], ["O", 0.8791, 0.0344, 0.5147], ["O", 0.575, 0.2246, 0.8091], ["O", 0.0869, 0.8581, 0.5158], ["B", 0.6691, 0.013, 0.7791], ["O", 0.3647, 0.8359, 0.4767], ["O", 0.5983, 0.0234, 0.2953], ["O", 0.845, 0.012, 0.6819], ["B", 0.312, 0.3118, 0.8656], ["O", 0.2679, 0.3022, 0.4192], ["O", 0.7605, 0.413, 0.5754], ["O", 0.5221, 0.0981, 0.5667], ["O", 0.6015, 0.7745, 0.5312], ["O", 0.3619, 0.8406, 0.2861], ["O", 0.1304, 0.9776, 0.8758], ["Al", 0.5606, 0.8201, 0.8553], ["O", 0.5996, 0.9646, 0.8194], ["O", 0.1354, 0.0972, 0.4678], ["O", 0.6314, 0.3625, 0.8972], ["O", 0.6943, 0.8717, 0.4395], ["O", 0.4573, 0.2884, 0.5099], ["B", 0.4695, 0.7432, 0.7074], ["O", 0.0902, 0.2851, 0.4707], ["O", 0.7529, 0.6263, 0.8907], ["O", 0.2501, 0.9501, 0.5852], ["O", 0.7723, 0.9895, 0.7636], ["O", 0.8807, 0.9815, 0.249], ["Al", 0.8423, 0.4342, 0.5214], ["O", 0.3698, 0.2084, 0.2747], ["B", 0.5352, 0.6717, 0.5627], ["O", 0.4896, 0.669, 0.8208], ["O", 0.6953, 0.5226, 0.7292], ["B", 0.8469, 0.1365, 0.6714], ["O", 0.3516, 0.6553, 0.7319], ["O", 0.7307, 0.4199, 0.6595], ["B", 0.5491, 0.0747, 0.5229], ["B", 0.0868, 0.2909, 0.7044], ["B", 0.2051, 0.9081, 0.8635], ["O", 0.2529, 0.12, 0.6925], ["B", 0.6034, 0.2064, 0.7647], ["B", 0.1554, 0.1587, 0.5754], ["O", 0.4675, 0.0226, 0.2268], ["O", 0.9518, 0.3572, 0.5198], ["O", 0.6463, 0.051, 0.5058], ["Al", 0.0644, 0.4354, 0.4665], ["B", 0.6798, 0.3843, 0.6136], ["B", 0.1664, 0.2254, 0.452], ["O", 0.2946, 0.2118, 0.5872], ["B", 0.4488, 0.7226, 0.3783], ["O", 0.626, 0.6, 0.3233], ["O", 0.0748, 0.7386, 0.4431], ["O", 0.4009, 0.3038, 0.3519], ["O", 0.5197, 0.7077, 0.6106], ["O", 0.5322, 0.3187, 0.6085], ["O", 0.0781, 0.0142, 0.5631], ["O", 0.9702, 0.2619, 0.6791], ["B", 0.814, 0.3988, 0.4261], ["O", 0.7417, 0.7158, 0.3937], ["B", 0.1459, 0.9332, 0.5581], ["B", 0.177, 0.1257, 0.7314], ["O", 0.9488, 0.4232, 0.4231], ["O", 0.1539, 0.5897, 0.2216], ["Al", 0.5245, 0.2029, 0.868], ["O", 0.1802, 0.0627, 0.7742], ["Al", 0.7283, 0.6787, 0.704], ["O", 0.4459, 0.2366, 0.426], ["Al", 0.5747, 0.0481, 0.6848], ["Al", 0.4004, 0.1186, 0.6003], ["O", 0.2228, 0.5861, 0.4748], ["B", 0.5981, 0.6931, 0.6436], ["O", 0.9718, 0.6095, 0.5144], ["O", 0.1306, 0.1275, 0.219], ["B", 0.8175, 0.2862, 0.2692], ["Al", 0.4503, 0.3674, 0.562], ["O", 0.1001, 0.1888, 0.7289], ["O", 0.3538, 0.2058, 0.8672], ["O", 0.236, 0.8327, 0.2167], ["O", 0.448, 0.8191, 0.8983], ["B", 0.6921, 0.4969, 0.8942], ["B", 0.1346, 0.938, 0.3318], ["B", 0.4003, 0.5333, 0.8189], ["B", 0.6758, 0.4098, 0.7039], ["Al", 0.9803, 0.2161, 0.5249], ["O", 0.7431, 0.376, 0.4686], ["B", 0.4895, 0.8951, 0.3097], ["O", 0.8414, 0.8348, 0.7311], ["O", 0.7195, 0.8383, 0.8806], ["O", 0.6355, 0.1014, 0.7497], ["B", 0.7775, 0.4054, 0.3372], ["H", 0.8498, 0.8906, 0.2649], ["H", 0.2952, 0.154, 0.2518], ["H", 0.0798, 0.5002, 0.2344], ["H", 0.9273, 0.2895, 0.2146], ["H", 0.8608, 0.125, 0.9301], ["H", 0.9771, 0.1617, 0.8923], ["H", 0.7958, 0.9343, 0.8897], ["H", 0.7409, 0.7599, 0.8855]]}, "definitions": "The barrier for holes is the channel's valence edge less the insulator's, and that for electrons is the insulator's conduction edge less the channel's. By our own rule, the glass's valence edge passes over one filled level for every 20 anions, which in oxides usually puts it 0.2 to 0.7 eV under the highest, and with nitrogen can put it further. Its conduction edge passes over up to as many empty levels that are spread over fewer than ten atoms.", "run_times": ["r²SCAN and HSE06 on the channel in our DFT code, 2 runs (3 to 12 atoms): 22 to 28 s each on 16 vCPUs (AMD EPYC, Intel Xeon).", "melt, quench and vibrations of the glass with PET-MAD, 6 runs (125 atoms): 2,141 to 2,921 s each on 4 vCPUs (AMD EPYC).", "r²SCAN relaxation of the glass in our DFT code, 6 runs (125 atoms): 354 to 1,582 s each on 16 vCPUs (AMD EPYC, Intel Xeon).", "levels of the glass in our DFT code, once with HSE06 and twice with dielectric-dependent PBE0, 6 runs (125 atoms): 179 to 398 s each on 16 vCPUs (AMD EPYC, Intel Xeon).", "melt and quench of the film with PET-MAD, 16 runs (152 atoms): 2,791 to 3,656 s each on 4 vCPUs (AMD EPYC).", "relaxation of the sheet on the film with PET-MAD and D3, 16 runs (188 atoms): 478 to 703 s each on 4 vCPUs (AMD EPYC).", "r²SCAN+rVV10 relaxation of the stack in our DFT code, 16 runs (188 atoms): 52 to 246 s each on 16 vCPUs (AMD EPYC, Intel Xeon)."]}